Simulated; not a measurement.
{"material": "amorphous AlN", "defect": "P in place of Al", "method": "These results are calculated by density functional theory, in the hybrid HSE06 unless a key names another functional. The film is modelled by 6 periodic cells, with no surface, which were chosen from 12 for a low energy and a wide gap. First the learned potential PET-MAD-S 1.6 quenched them from the melt at about 100 K/ps, with springs to keep hot anions from pairing. r²SCAN then aged each by keeping whichever of over 100 local disturbances lowered it, and r²SCAN+rVV10 relaxed it to zero stress. Plain r²SCAN then relaxed its atoms once more. Each site is a random Al atom of a cell. The film only relaxes about the defect, and isn't melted or annealed with it, so an impurity that was there during growth may be bonded otherwise. Our plane-wave PAW DFT code relaxed each charge at fixed volume and spin, first in r²SCAN (500 eV) from distorted starts and from the neighbouring charges' structures, and then in HSE06 (450 eV) from the best of those, at the k-point (¼, ¼, ¼), with Γ too for the band edges. Spin–orbit coupling and zero-point motion are left out. Charged cells have Kumagai and Oba's correction, and vertical levels that of Gake et al., both in our own code, with the film's dielectric constants from perturbation theory in r²SCAN, at Γ in one to three of its cells.", "known_error": "In our tests, mostly on vacancies, H and main-group guests in oxides and nitrides, a site's thermodynamic level in HSE06 moved by 0.05 eV in VASP at the same structures (root mean square), by 0.2 in a cell four times as large, and by 0.2 with 60% more starts, which moved a mean of six sites by 0.1. Most hardly moved, and a few by 1 eV or more. Those starts moved HSE06's vertical levels by 0.4 eV, and formation energies in both HSE06 and r²SCAN by 0.2, apart from two sites in Si₃N₄. Where we compared them, HSE06's gaps of such cells lay from about 1.5 eV under measured ones (SiO₂ and AlN) to about 1 over (Nb₂O₅), so whether a level near an edge is in a real film's gap isn't settled.", "check_against_measurements": "We found no measured level of an identified defect in an amorphous nitride. In HSE06, eleven vertical levels in amorphous oxides were 0.9 eV from measured absorption, photoemission and detrapping energies (root mean square), which misses our bar of 0.6, though an absorption also has the attraction that these leave out. The error in a change was 1.2 eV, against 2.1 for predicting none. HSE06's thermodynamic levels in two silicate glasses failed against redox potentials in melts: under 80% of pairs were in order, and changes were worse than predicting none. A melt compensates each charge and these cells don't, and the errors follow the defect's charge, by about 1 eV for each unit.", "definitions": "A level is the Fermi level at which two relaxed charges are equal in energy, whatever barrier lies between them. A vertical level keeps the atoms of its first charge, and has no attraction between electron and hole. Each method's edges are its own highest filled and lowest empty levels of the same cell with nothing added. They can be tail states, and they and the film's own traps can lie on the miscoordinated atoms that a fast quench leaves. U is the level at which a charge gains an electron less that at which it loses one. It is given only at sites where every carrier is on or beside the defect, and the spin on the P changes in both steps with no bond between anions made or broken, so its mean needn't be the difference of the mean levels. A carrier counts as spread if under about half of it lies in a sphere of 15 atoms' volume. So small a cell can't hold a shallow, hydrogen-like state. A state with no unpaired electron is spin-restricted. Each method has its own state of each charge, which is the lowest that it found, except that one with a spread carrier has to be 0.7 eV lower to count, and one with a carrier trapped elsewhere 0.5 eV. Charges that weren't tried can be lower, as the film itself can trap further carriers. A bond is any contact within 0.45 Å of the covalent radii's sum that no third atom bridges at over 80°. Formation energies have the Fermi level at the method's own valence edge, and exchange atoms with black P and fcc Al. They leave out what the glass itself gained, where undoing the defect shows a gain. If the P held all the change, its formal valence would be the charge plus 3. An atom's spin or share is that in its Voronoi cell.", "charges_tried": ["+2", "+1", "0", "−1"], "site": "4 of 6", "place_angstrom": [1.9, 0.42, 2.37], "bonds_of_the_Al_that_was_there_in_r2scan": "N at 1.78, N at 1.84, N at 2.02, N at 2.02 Å", "the_host_cells_atoms_by_number_of_bonds_in_r2scan": {"Al": {"3": 1, "4": 46, "5": 7}, "N": {"3": 2, "4": 48, "5": 4}}, "structure_before_relaxing_made_from_the_r2scan_host": {"lattice_angstrom": [[10.64, 0.032, 0.076], [0.032, 10.43, -0.013], [0.077, -0.012, 10.576]], "positions_angstrom": {"Al1": [0.08, 3.07, 1.51], "Al2": [3.07, 3.38, 2.06], "Al3": [7.61, 7.32, 9.14], "Al4": [6.91, 9.7, 7.5], "Al5": [1.07, 4.01, 9.24], "Al6": [3.05, 5.89, 10.3], "Al7": [10.5, 1.34, 9.67], "Al8": [6.31, 9.8, 10.33], "Al9": [8.02, 2.43, 0.24], "Al10": [1.27, 5.25, 1.97], "Al11": [1.9, 6.52, 4.48], "Al12": [4.07, 3.33, 9.37], "Al13": [9.0, 4.56, 8.73], "Al14": [5.57, 10.04, 2.49], "Al15": [0.2, 6.33, 6.88], "Al16": [3.34, 9.03, 0.44], "Al17": [6.84, 1.03, 5.59], "Al18": [6.19, 1.98, 8.67], "Al19": [9.83, 1.32, 5.18], "Al20": [0.32, 9.42, 4.92], "Al21": [7.14, 7.57, 1.67], "Al22": [8.48, 9.58, 3.5], "Al23": [8.55, 4.41, 5.58], "Al24": [6.03, 8.56, 4.52], "Al25": [3.07, 5.5, 7.19], "Al26": [9.64, 6.77, 3.81], "Al27": [3.93, 2.73, 6.53], "Al28": [3.9, 0.07, 8.43], "Al29": [5.58, 2.26, 0.91], "Al30": [10.1, 0.77, 2.19], "Al31": [7.27, 4.97, 2.44], "Al32": [9.98, 9.31, 7.76], "Al33": [0.58, 8.18, 1.86], "Al34": [7.62, 2.28, 3.06], "Al35": [5.61, 3.94, 4.78], "Al36": [4.65, 7.67, 8.6], "Al37": [6.13, 4.9, 7.8], "Al38": [1.31, 8.48, 9.44], "Al39": [6.55, 5.11, 10.47], "Al40": [1.56, 1.09, 7.09], "Al41": [4.76, 6.52, 5.56], "Al42": [9.36, 9.02, 0.22], "Al43": [3.12, 8.49, 3.56], "Al44": [0.72, 3.85, 6.39], "Al45": [4.42, 5.67, 2.53], "Al46": [8.21, 7.48, 5.93], "Al47": [4.45, 10.44, 5.56], "Al48": [2.36, 1.4, 10.29], "Al49": [4.65, 2.03, 3.53], "Al50": [9.65, 6.08, 0.57], "Al51": [1.67, 2.32, 4.13], "Al52": [2.36, 8.47, 6.65], "Al53": [8.63, 2.49, 7.47], "N54": [3.01, 5.25, 1.38], "N55": [9.71, 9.47, 2.03], "N56": [10.6, 0.18, 6.51], "N57": [4.95, 9.48, 0.95], "N58": [7.79, 4.22, 7.28], "N59": [4.72, 4.62, 6.38], "N60": [1.64, 5.47, 5.97], "N61": [10.68, 4.83, 8.02], "N62": [0.83, 1.36, 0.94], "N63": [3.75, 7.24, 6.98], "N64": [3.74, 6.7, 3.94], "N65": [1.8, 8.37, 4.89], "N66": [5.96, 6.11, 1.59], "N67": [8.29, 8.37, 7.62], "N68": [3.0, 1.65, 3.05], "N69": [4.53, 3.91, 3.27], "N70": [0.29, 4.58, 0.42], "N71": [9.78, 2.97, 5.95], "N72": [6.18, 9.81, 5.86], "N73": [5.14, 1.95, 5.31], "N74": [9.07, 2.22, 1.83], "N75": [2.22, 9.07, 2.0], "N76": [7.67, 8.48, 10.61], "N77": [9.43, 6.05, 5.59], "N78": [1.22, 3.64, 2.88], "N79": [6.49, 6.97, 5.33], "N80": [6.93, 3.66, 1.12], "N81": [2.08, 2.57, 5.98], "N82": [2.85, 4.7, 8.9], "N83": [5.98, 6.44, 8.87], "N84": [4.34, 1.9, 8.16], "N85": [7.38, 3.95, 4.11], "N86": [0.79, 7.99, 7.64], "N87": [1.35, 2.11, 8.81], "N88": [9.18, 2.68, 9.31], "N89": [6.01, 1.41, 2.54], "N90": [8.37, 5.76, 9.91], "N91": [7.35, 1.2, 7.38], "N92": [10.2, 10.01, 9.45], "N93": [0.72, 6.65, 3.0], "N94": [8.64, 6.3, 2.25], "N95": [5.84, 3.79, 9.25], "N96": [2.64, 10.11, 9.72], "N97": [5.47, 9.42, 8.65], "N98": [0.48, 0.73, 3.77], "N99": [3.13, 7.59, 9.82], "N100": [10.71, 7.64, 0.24], "N101": [6.7, 1.21, 10.29], "N102": [3.04, 10.24, 6.79], "N103": [3.68, 2.52, 0.43], "N104": [9.35, 8.5, 4.69], "N105": [8.22, 0.94, 4.32], "N106": [6.93, 8.87, 2.96], "N107": [4.47, 9.58, 3.95], "P108": [1.9, 0.42, 2.37]}}, "gap_in_hse06_ev": 3.6, "gap_in_r2scan_ev": 2.86, "levels": [{"charges": "+2/+1", "above_valence_edge_in_hse06_ev": 2.23, "below_conduction_edge_in_hse06_ev": 1.37, "above_valence_edge_in_r2scan_ev": 1.51}, {"charges": "+1/0", "above_valence_edge_in_hse06_ev": 1.3, "below_conduction_edge_in_hse06_ev": 2.31, "above_valence_edge_in_r2scan_ev": 0.79}, {"charges": "0/−1", "above_valence_edge_in_hse06_ev": 2.43, "below_conduction_edge_in_hse06_ev": 1.18, "above_valence_edge_in_r2scan_ev": 1.76}, {"charges": "+2/0", "above_valence_edge_in_hse06_ev": 1.76, "below_conduction_edge_in_hse06_ev": 1.84, "above_valence_edge_in_r2scan_ev": 1.15}], "vertical_levels": [{"from_charge": "+1", "to_charge": "+2", "above_valence_edge_in_hse06_ev": -0.31, "below_conduction_edge_in_hse06_ev": 3.92, "notes_on_hse06": ["Here it lies within the valence band."]}, {"from_charge": "+1", "to_charge": "0", "above_valence_edge_in_hse06_ev": 2.69, "below_conduction_edge_in_hse06_ev": 0.91}, {"from_charge": "0", "to_charge": "+1", "above_valence_edge_in_hse06_ev": 0.11, "below_conduction_edge_in_hse06_ev": 3.5}, {"from_charge": "−1", "to_charge": "0", "above_valence_edge_in_hse06_ev": 1.06, "below_conduction_edge_in_hse06_ev": 2.55}], "u_by_charge_in_hse06_ev": {"+1": -0.93, "0": 1.13}, "gained_by_the_glass_itself_in_hse06_ev": 0.15, "gained_by_the_glass_itself_in_r2scan_ev": 0.15, "states_in_hse06": [{"charge": "+2", "unpaired_electrons": 0, "lowest_of_the_charges_tried_at_fermi_levels": "below 1.76 eV", "formation_energy_in_r2scan_ev": 1.03, "correction_included_in_hse06_ev": 0.75, "bonds_of_the_added_P": "N at 1.60, N at 1.61, N at 1.68, N at 1.75 Å", "unpaired_electrons_tried_in_either_method": [0], "starts": {"HSE06": 1, "r²SCAN": 15}, "largest_force_ev_per_angstrom": 0.036, "relaxed_positions_of_atoms_that_moved_over_0.15_angstrom": {"Al1": [-0.47, 3.78, 1.89], "Al7": [10.32, 1.4, 9.35], "Al10": [1.38, 5.36, 1.92], "Al21": [6.5, 7.9, 1.42], "Al26": [9.79, 6.62, 3.81], "Al30": [10.13, 0.89, 2.11], "N57": [5.09, 9.19, 1.0], "N62": [1.11, 1.14, 1.21], "N68": [2.91, 1.52, 3.09], "N75": [2.23, 9.33, 2.14], "N93": [0.86, 6.78, 2.96], "N94": [9.14, 5.52, 2.35], "P108": [1.82, 0.5, 2.5]}}, {"charge": "+1", "unpaired_electrons": 1, "carriers": "on or beside the defect", "formation_energy_in_r2scan_ev": 2.53, "correction_included_in_hse06_ev": 0.2, "bonds_of_the_added_P": "N at 1.61, N at 1.62, N at 1.68 Å", "atoms_with_most_spin": [{"atom": "P108", "spin": 0.48}, {"atom": "N75", "spin": 0.1, "from_the_added_atom_angstrom": 1.7, "bonds": "P at 1.68, Al at 1.91, Al at 1.93, Al at 2.04 Å"}], "unpaired_electrons_tried_in_either_method": [1], "starts": {"HSE06": 1, "r²SCAN": 31}, "largest_force_ev_per_angstrom": 0.018, "relaxed_positions_of_atoms_that_moved_over_0.15_angstrom": {"Al1": [-0.48, 3.73, 1.89], "Al7": [10.34, 1.36, 9.34], "Al21": [6.53, 7.89, 1.43], "Al26": [9.78, 6.64, 3.83], "Al30": [10.33, 0.87, 2.26], "Al51": [1.53, 2.24, 4.1], "N57": [5.13, 9.15, 0.99], "N62": [1.18, 1.11, 1.15], "N68": [2.92, 1.47, 3.1], "N75": [2.29, 9.2, 2.06], "N93": [0.85, 6.76, 2.99], "N94": [9.14, 5.5, 2.36], "N98": [0.35, 0.78, 3.94], "P108": [2.4, 0.44, 1.96]}}, {"charge": "0", "unpaired_electrons": 0, "carriers": "on or beside the defect", "lowest_of_the_charges_tried_at_fermi_levels": "above 1.76 eV and below 2.43 eV", "formation_energy_in_r2scan_ev": 3.32, "bonds_of_the_added_P": "N at 1.65, N at 1.75, N at 1.75 Å", "unpaired_electrons_tried_in_either_method": [0, 2], "starts": {"HSE06": 2, "r²SCAN": 33}, "largest_force_ev_per_angstrom": 0.034, "relaxed_positions_of_atoms_that_moved_over_0.15_angstrom": {"Al7": [10.36, 1.32, 9.31], "Al21": [6.55, 7.86, 1.44], "Al30": [10.35, 0.68, 2.28], "Al51": [1.57, 2.18, 4.11], "N57": [5.14, 9.12, 0.97], "N62": [1.13, 1.26, 1.18], "N68": [2.95, 1.47, 3.12], "N74": [9.18, 2.07, 1.77], "N94": [8.92, 5.98, 2.33], "N98": [0.35, 0.74, 3.96], "P108": [2.54, 0.48, 1.87]}}, {"charge": "−1", "unpaired_electrons": 1, "carriers": "on or beside the defect", "lowest_of_the_charges_tried_at_fermi_levels": "above 2.43 eV", "formation_energy_in_r2scan_ev": 5.07, "correction_included_in_hse06_ev": 0.09, "bonds_of_the_added_P": "N at 1.64, N at 1.75, Al at 2.45, Al at 2.71 Å", "atoms_with_most_spin": [{"atom": "P108", "spin": 0.5}], "unpaired_electrons_tried_in_either_method": [1], "starts": {"HSE06": 1, "r²SCAN": 31}, "largest_force_ev_per_angstrom": 0.035, "relaxed_positions_of_atoms_that_moved_over_0.15_angstrom": {"Al6": [2.89, 5.86, 10.3], "Al16": [3.45, 8.93, 0.37], "Al21": [6.6, 7.86, 1.45], "Al30": [10.34, 0.78, 2.19], "Al48": [2.33, 1.32, 10.43], "Al51": [1.54, 2.18, 4.07], "N57": [5.17, 9.05, 0.95], "N62": [0.64, 1.53, 0.71], "N68": [2.95, 1.44, 3.18], "N94": [8.91, 5.98, 2.32], "N98": [0.34, 0.75, 3.88], "P108": [2.92, 0.32, 1.98]}}]}